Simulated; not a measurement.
{"formula": "CuBe2GaS4", "space_group": "I-42m", "property": "effective masses", "method": {"name": "r²SCAN without spin–orbit coupling or phonons, as the bare bands' conductivity masses, averaged over each edge's carriers at 300 K", "program": "The DFT code and BoltzTraP2 26.3.1", "known_error": "In our tests against HSE06 with spin–orbit coupling, r²SCAN's mean masses were 8% off for the electrons of 12 semiconductors and 13% off for the holes of nine, which were mostly too light."}, "notes": ["A carrier's mass is the harmonic mean over directions.", "The distance to the next band is the least at one k-point, among the states within 0.1 eV of the edge.", "Spin–orbit coupling splits a degenerate valence top, and can make the holes' density-of-states mass lighter.", "Coordinates of k are in the reciprocal axes of the conventional cell.", "The remaining notes are on the crystal's structure and ground state.", "r²SCAN puts Cu's and Ag's filled d levels too high, so such a compound's gap is typically 0.6 to 1.1 eV too narrow, and can close."], "values": {"electron_mass_mₑ": 0.63, "electron_masses_by_direction_mₑ": {"in the ab plane": 0.65, "along c": 0.6}, "electron_density_of_states_mass_mₑ": 0.58, "effective_density_of_conduction_states_at_300_K_per_cm3": 1.1e+19, "conduction_bottom_at": "zone-boundary point k = (0, 0, 1)", "distance_to_the_next_conduction_band_eV": 0.11, "hole_mass_mₑ": 0.99, "hole_masses_by_direction_mₑ": {"in the ab plane": 0.93, "along c": 1.1}, "hole_density_of_states_mass_mₑ": 2.4, "effective_density_of_valence_states_at_300_K_per_cm3": 9.5e+19, "valence_top_at": "Γ", "distance_to_the_next_valence_band_eV": 0.0}, "structure": {"cell": {"a": 5.076, "c": 10.202}, "sites": [["Cu", "2a", 0, 0, 0], ["Be", "4d", 0, 0.5, 0.25], ["Ga", "2b", 0, 0, 0.5], ["S", "8i", 0.2495, 0.2495, 0.1363]], "relaxed_in": "r²SCAN", "starting_structure": "a calculated one, made by putting other elements into a structure from the Materials Project or the Crystallography Open Database and relaxing it with the learned potential PET-OMat"}, "ground_state": {"method": "r²SCAN", "program": "dft", "energy_above_hull_meV_per_atom": 27, "magnetic_order": "none"}, "notes_on_the_results": {"notes": ["Two bands meet at the valence top."]}, "run_times": {"this_property": ["r²SCAN single point with band energies, 2 runs (8 atoms, 75 k-points): 5 s (bands at 48 k-points) and 9 s (bands at 86 k-points) on 4 vCPUs (AMD EPYC).", "r²SCAN single point with band energies, 4 runs (8 atoms, 75 k-points): from 9 s (bands at 248 k-points) to 16 s (bands at 320 k-points) on 16 vCPUs, summing to 52 s.", "BoltzTraP2, band interpolation and Boltzmann transport (8 atoms, 6 bands, 578 irreducible k-points): 21 s on 4 vCPUs (Intel Xeon).", "Together these used 16 vCPU-minutes."]}}